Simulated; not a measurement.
{"formula": "Cs2CoF4", "space_group": "I4/mmm", "property": "orbital make-up of the electronic states", "method": {"name": "r²SCAN+U (U = 2.3 eV on Co), with Löwdin's projections of the states", "program": "our DFT code", "known_error": "In our tests on eleven compounds of Cr to Ni, VASP's U, which acts on other orbitals than our DFT code's, gave the d states 1 to 9 points more of the valence edge, in one made the lowest empty state another band's, and moved the d states' centre up by up to 0.4 eV and the anion's p down by up to 0.6 in the five where those were compared, while another choice of orbitals often changes a share by 10 to 60% of itself."}, "notes": ["Our DFT code projects the states on free atoms' orbitals, made orthogonal by Löwdin's method, and our own script averages over energy, so counts and shares are approximate.", "A shell's centre is the mean energy of the middle 80% of its filled states, over all its element's atoms, and its marks are the means around their 10% and 90% points. Its count includes its share of the bonds, so a formally empty shell has one too.", "What a shell has below the lowest energy that is counted, as in the 2s bands of N, O and F, is left out, so its count can be short.", "Energies are from the valence-band top, and states are counted down to −12 eV, or −17 for Cs 5p. A shell may have gaps between its marks, so its centre is a mean and needn't be a level. Weight in a distant band can pull a mark far out, and the centre too.", "The U lowers the filled states of the shell that it acts on and raises the empty ones, so these figures depend on its size.", "The shares of the highest filled and the lowest empty state are means over any states that are degenerate with them. Those within 0.3 eV can differ, since a flatter band nearby can outweigh that state.", "The rest of the states lies in shells that aren't named, such as most elements' outer s, or in no orbital, as between the atoms. Most metals' empty p shells aren't projected on, so their neighbours' counts and shares take in part of that weight.", "The empty d shell of Cs isn't projected on, so the other atoms' shares take in part of that weight.", "These states are calculated without spin–orbit coupling, which would split Cs 5p.", "The remaining notes are on the crystal's structure and ground state.", "In our tests on five chlorides and bromides, the gap in r²SCAN with a U was up to 1.5 eV too narrow. We have tested no fluoride, whose gap may be several eV too narrow.", "r²SCAN+U can choose the wrong magnetic order, or give one to a crystal that really has none."], "caution": "The crystal's structure or ground state is in some doubt; see the notes after the results.", "values": {"filled_shells": {"Cs 5p": {"electrons_per_atom": 5.9, "centre_eV": -6.74, "lower_mark_eV": -7.2, "upper_mark_eV": -5.2}, "Co 3d": {"electrons_per_atom": 7.1, "centre_eV": -2.21, "lower_mark_eV": -5.0, "upper_mark_eV": -0.1}, "F 2p": {"electrons_per_atom": 5.8, "centre_eV": -3.09, "lower_mark_eV": -5.0, "upper_mark_eV": -1.9}}, "shares_within_0.3_eV_of_the_valence_band_top_percent": {"Co 3d": 83, "F 2p": 16, "the rest": 1}, "shares_within_0.3_eV_of_the_conduction_band_bottom_percent": {"Co 3d": 96, "F 2p": 3, "the rest": 1}, "shares_of_the_highest_filled_state_percent": {"Co 3d": 80, "F 2p": 19, "the rest": 1}, "shares_of_the_lowest_empty_state_percent": {"Co 3d": 95, "F 2p": 3, "the rest": 2}}, "structure": {"cell": {"a": 4.255, "c": 14.591}, "sites": [["Cs", "4e", 0, 0, 0.3524], ["Co", "2a", 0, 0, 0], ["F", "4c", 0, 0.5, 0], ["F", "4e", 0, 0, 0.1374]], "relaxed_in": "r²SCAN+U (U = 2.3 eV on Co)", "starting_structure": "a calculated one from the Alexandria database"}, "ground_state": {"method": "r²SCAN+U", "program": "our DFT code", "energy_above_hull_meV_per_atom": 0, "magnetic_order": "antiferromagnetic"}, "notes_on_the_results": {"notes": ["The highest energy at which Cs 5p holds most of the states is −6.24 eV, and the next band begins 0.60 eV above that.", "The remaining notes are on the crystal's structure and ground state.", "The electrons with a U may settle in several states, and this is the lowest that a search found in this cell."]}, "run_times": {"this_property": ["Our DFT code, r²SCAN+U single point with density of states (14 atoms, 80 k-points, 720-point k-mesh for the density of states, spin-polarised): 1.8 min on 16 vCPUs (Intel Xeon)."]}}